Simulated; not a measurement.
{"material": "amorphous SiO₂/largely crystalline HfO₂ with an oxide layer of 75% Ce and 25% Lu", "family": "dipole layers between amorphous silica and largely crystalline hafnia", "design": {"dopant": "Lu", "codopant": "Ce", "share": 75}, "added_cations_1e14_per_cm2": {"Ce": 5.44, "Lu": 1.81}, "method": "Learned potentials made this structure. NEP89 quenched the two films, and PET-MAD relaxed them, and then, with every mass set to 25 u, melted the middle of the stack at 5000 K, held it at 3200 K for 4.5 ps, cooled it to 1400 K in 9 ps and then to 100 K, and relaxed it. r²SCAN at 500 eV (PAW, Γ point, dipole correction) then relaxed it for up to 12 steps, towards 0.12 eV/Å. Atoms tagged 0 stayed where the potentials put them, and those tagged 2 moved as one body. The undoped stacks' and crystalline oxides' values were calculated beforehand in the DFT code, with the same PAW files. A threshold shift is the vacuum step of a blank, which is the same stack with a layer of HfO₂, less this stack's.", "check_against_measurements": "This method missed its check: for six elements, differences between mean shifts were 0.32 V off, where 0.25 was allowed and predicting no change gives 0.44. That supports a large change's direction, and not its size. The other quantities are unchecked. No measured shift was compared for Ce. No measured shift was compared for Lu.", "limits": "There is no silicon channel, gate metal or fixed charge, and the layer was put at the interface by hand. The potentials have no explicit long-range electrostatics. PET-MAD's energies favour large dipoles more than r²SCAN's do, so it probably exaggerates differences between layers. The slab's free faces can set its gap. The melt's height is fixed by an assumed volume for each oxide, which the added thickness mostly repeats.", "note": "This is one small glass. Its step scatters from glass to glass by 0.6 to 1.2 V, depending on the layer, so only the mean of many is a prediction. A state's shares are as the DFT code divides it among the atoms, and another division would give other shares.", "zero_of_the_shifts": "The blank only adds HfO₂ to HfO₂, which should shift nothing, yet its vacuum step lies 0.26 ± 0.05 V from that of the stack with no layer, for an unknown cause. So the zero of these shifts is unsure by about that much, and those from the blank were mostly more negative than the measured ones.", "threshold_shift_of_all_cells_V": {"mean": -0.427, "standard_error": 0.062, "cells": 127, "mean_from_the_stack_with_no_layer": -0.159}, "r2SCAN": {"vacuum_step_hafnia_less_silica_eV": -1.188, "slab_gap_eV": 0.955, "highest_filled_state_shares": {"O": 0.9, "Si": 0.0, "Hf": 0.02, "Lu": 0.01, "Ce": 0.07}, "lowest_empty_state_shares": {"O": 0.05, "Si": 0.0, "Hf": 0.0, "Lu": 0.0, "Ce": 0.95}, "threshold_shift_V": -0.666, "largest_force_left_eV_per_angstrom": 0.083, "dopants": {"Ce": {"effective_coordination_number": 5.0, "oxygen_bond_angstrom": 2.242, "share_of_its_oxygens_on_Si": 0.37, "share_of_its_oxygens_on_Hf": 0.52}, "Lu": {"effective_coordination_number": 5.68, "oxygen_bond_angstrom": 2.221, "share_of_its_oxygens_on_Si": 0.7, "share_of_its_oxygens_on_Hf": 0.2}}, "Si_O_Si_bridges": 40, "oxygens_on_one_Si": 16, "O_O_bonds": 0}, "structure_from_the_learned_potentials": {"cell_angstrom": [10.5, 10.5, 29.0], "elements": "O O O O O O O O O O Si O O Si O Si O Si Si Si O O Si O Si Si O O O O O O O O O Si Si Si Si O O O O Si Si Si Si O O O O O O Si O Si Si Si O Si Si O O O Si O O O O O O O Hf O O Hf O O O Hf Hf O Hf O Hf Hf Hf Hf O Hf O O Hf O O O Hf Hf Hf O O O O O O O O O O O O Hf Hf O Hf Hf O O O Hf O O Hf O O O O O Hf O O O O O O Hf O O Hf O O O O Hf O Lu O O O Ce O O Ce O Ce O O Ce Ce O Lu O O O Ce O O", "tags": "00000010100110011001011100111000000101111111001101010010101110101011111111121122221111221121212211222221111222121122121111112121212212212211222211111111111111111111111", "positions_angstrom": [[5.554, 1.892, 6.052], [6.562, 4.452, 5.544], [10.26, 9.547, 7.49], [0.335, 1.472, 8.609], [4.855, 10.169, 7.417], [3.696, 0.195, 5.076], [1.299, 5.178, 12.476], [0.95, 10.071, 5.163], [2.683, 7.131, 13.331], [6.982, 8.707, 7.518], [5.445, 3.518, 6.347], [5.264, 7.69, 12.884], [4.846, 8.482, 15.309], [2.313, 3.588, 5.98], [0.058, 5.784, 7.755], [4.269, 6.396, 9.346], [3.081, 3.613, 11.235], [0.138, 5.9, 6.141], [1.889, 1.726, 8.212], [3.769, 7.624, 12.223], [4.656, 7.613, 8.322], [2.816, 5.932, 8.654], [1.536, 4.085, 11.331], [7.855, 4.092, 9.849], [2.177, 0.62, 5.536], [10.296, 10.442, 8.818], [0.626, 2.818, 11.686], [5.856, 0.111, 13.819], [10.411, 2.933, 14.274], [8.821, 9.131, 5.459], [3.919, 3.954, 5.889], [5.776, 3.847, 7.937], [0.394, 7.495, 5.791], [2.238, 0.575, 7.145], [6.264, 9.827, 5.276], [7.836, 9.555, 10.3], [7.304, 8.705, 5.904], [5.925, 7.668, 14.4], [1.194, 5.845, 8.959], [10.049, 6.319, 17.567], [8.706, 10.494, 9.307], [5.7, 5.625, 9.498], [3.819, 6.742, 10.87], [3.454, 2.052, 10.948], [7.601, 5.665, 5.987], [6.919, 4.729, 8.741], [0.209, 9.781, 15.349], [6.844, 5.169, 12.168], [7.612, 5.646, 7.609], [4.993, 1.682, 10.992], [9.173, 5.46, 5.54], [10.155, 9.51, 13.861], [2.057, 3.175, 7.528], [10.387, 9.056, 5.947], [0.625, 9.889, 10.116], [5.102, 0.3, 5.933], [8.123, 4.661, 11.371], [5.566, 8.991, 8.283], [1.014, 4.541, 9.879], [9.941, 7.204, 10.909], [9.959, 2.561, 12.781], [7.103, 7.134, 5.45], [8.654, 3.448, 12.318], [1.957, 2.213, 5.114], [1.15, 6.559, 13.288], [1.336, 4.87, 5.63], [6.197, 9.375, 9.77], [9.278, 5.772, 11.2], [7.459, 8.238, 14.334], [0.617, 7.117, 9.795], [2.838, 1.635, 9.49], [7.432, 10.117, 11.744], [9.238, 2.709, 15.914], [3.473, 0.445, 16.788], [8.159, 7.092, 20.239], [1.389, 7.262, 22.391], [7.403, 10.476, 16.104], [3.459, 5.662, 19.05], [8.389, 5.896, 23.867], [10.139, 4.597, 23.496], [4.891, 2.013, 22.394], [4.891, 5.893, 23.863], [10.038, 2.842, 19.13], [8.395, 1.986, 17.791], [2.593, 4.122, 20.054], [10.066, 6.559, 19.534], [6.637, 9.845, 23.493], [6.642, 4.6, 23.494], [8.94, 4.664, 19.511], [6.471, 8.243, 18.971], [6.638, 8.373, 22.101], [4.868, 1.547, 20.309], [1.388, 2.011, 22.396], [6.163, 6.198, 15.083], [1.388, 8.702, 23.916], [8.387, 0.644, 23.871], [3.332, 9.01, 16.391], [0.51, 9.919, 20.048], [10.137, 9.847, 23.494], [3.14, 3.122, 22.11], [10.139, 3.123, 22.108], [8.386, 8.702, 23.913], [4.892, 3.453, 23.921], [2.691, 1.112, 12.074], [1.353, 7.47, 20.28], [0.509, 6.392, 14.754], [2.41, 7.55, 17.444], [4.886, 0.644, 23.866], [10.139, 8.372, 22.104], [3.139, 8.374, 22.104], [1.348, 2.358, 20.262], [8.388, 7.261, 22.389], [3.213, 7.747, 19.323], [10.319, 0.705, 18.802], [4.888, 7.261, 22.39], [3.14, 4.597, 23.496], [10.049, 0.674, 15.954], [1.39, 5.892, 23.864], [7.336, 10.101, 19.134], [7.119, 5.165, 19.962], [9.921, 8.772, 16.352], [6.045, 3.458, 16.318], [8.783, 10.127, 17.537], [9.695, 0.992, 12.546], [8.39, 3.454, 23.921], [8.475, 2.155, 20.351], [10.136, 5.844, 21.909], [3.186, 4.881, 16.144], [8.389, 2.01, 22.396], [2.418, 9.876, 19.349], [1.388, 3.451, 23.924], [3.131, 0.595, 21.91], [3.282, 3.046, 18.53], [3.139, 5.846, 21.91], [10.135, 0.595, 21.911], [3.657, 1.065, 18.706], [4.888, 8.701, 23.917], [6.636, 0.595, 21.91], [6.749, 1.58, 19.454], [4.986, 7.499, 20.32], [1.386, 0.642, 23.868], [6.641, 5.845, 21.906], [6.642, 3.124, 22.107], [3.137, 9.848, 23.494], [8.72, 8.193, 10.515], [5.237, 10.343, 11.866], [5.504, 1.266, 17.903], [3.383, 9.137, 11.82], [6.394, 6.16, 18.42], [8.578, 6.849, 15.872], [1.795, 9.569, 15.215], [0.295, 7.591, 12.272], [1.375, 5.378, 16.743], [7.752, 2.083, 14.619], [6.611, 4.075, 14.082], [6.129, 3.633, 19.263], [0.153, 3.408, 17.265], [4.934, 4.631, 17.462], [1.145, 10.189, 12.153], [0.914, 4.837, 19.413], [8.102, 10.411, 13.82], [7.698, 8.174, 17.398], [4.66, 8.788, 18.171], [9.899, 8.678, 19.093], [5.686, 1.203, 15.612], [8.508, 4.672, 15.549], [5.138, 2.766, 14.045]]}, "structure_after_r2SCAN": {"cell_angstrom": [10.5, 10.5, 29.0], "elements": "O O O O O O O O O O Si O O Si O Si O Si Si Si O O Si O Si Si O O O O O O O O O Si Si Si Si O O O O Si Si Si Si O O O O O O Si O Si Si Si O Si Si O O O Si O O O O O O O Hf O O Hf O O O Hf Hf O Hf O Hf Hf Hf Hf O Hf O O Hf O O O Hf Hf Hf O O O O O O O O O O O O Hf Hf O Hf Hf O O O Hf O O Hf O O O O O Hf O O O O O O Hf O O Hf O O O O Hf O Lu O O O Ce O O Ce O Ce O O Ce Ce O Lu O O O Ce O O", "tags": "00000010100110011001011100111000000101111111001101010010101110101011111111121122221111221121212211222221111222121122121111112121212212212211222211111111111111111111111", "positions_angstrom": [[5.554, 1.892, 6.052], [6.562, 4.452, 5.544], [10.26, 9.547, 7.49], [0.335, 1.472, 8.609], [4.855, 10.169, 7.417], [3.696, 0.195, 5.076], [1.343, 5.172, 12.43], [0.95, 10.071, 5.163], [2.7, 7.152, 13.295], [6.982, 8.707, 7.518], [5.445, 3.518, 6.347], [5.308, 7.558, 12.898], [4.95, 8.47, 15.277], [2.313, 3.588, 5.98], [0.058, 5.784, 7.755], [4.281, 6.386, 9.335], [3.162, 3.637, 11.186], [0.138, 5.9, 6.141], [1.889, 1.726, 8.212], [3.83, 7.604, 12.21], [4.656, 7.613, 8.322], [2.846, 5.909, 8.62], [1.609, 4.081, 11.287], [7.883, 4.071, 9.813], [2.177, 0.62, 5.536], [10.296, 10.442, 8.818], [0.748, 2.774, 11.647], [5.958, 0.088, 13.799], [10.515, 2.965, 14.208], [8.821, 9.131, 5.459], [3.919, 3.954, 5.889], [5.776, 3.847, 7.937], [0.394, 7.495, 5.791], [2.238, 0.575, 7.145], [6.264, 9.827, 5.276], [7.855, 9.543, 10.27], [7.304, 8.705, 5.904], [6.01, 7.615, 14.388], [1.227, 5.837, 8.927], [10.227, 6.354, 17.473], [8.708, 10.51, 9.293], [5.718, 5.63, 9.502], [3.817, 6.727, 10.854], [3.553, 2.082, 10.89], [7.601, 5.665, 5.987], [6.919, 4.729, 8.741], [0.381, 9.812, 15.292], [6.951, 5.193, 12.126], [7.612, 5.646, 7.609], [5.096, 1.725, 10.878], [9.173, 5.46, 5.54], [10.301, 9.524, 13.814], [2.057, 3.175, 7.528], [10.387, 9.056, 5.947], [0.637, 9.884, 10.106], [5.102, 0.3, 5.933], [8.205, 4.667, 11.306], [5.566, 8.991, 8.283], [1.051, 4.534, 9.85], [9.992, 7.218, 10.838], [10.053, 2.57, 12.727], [7.103, 7.134, 5.45], [8.768, 3.469, 12.253], [1.957, 2.213, 5.114], [1.182, 6.568, 13.214], [1.336, 4.87, 5.63], [6.216, 9.371, 9.764], [9.347, 5.776, 11.099], [7.54, 8.19, 14.279], [0.692, 7.13, 9.755], [2.847, 1.63, 9.485], [7.491, 10.099, 11.722], [9.356, 2.726, 15.862], [3.641, 0.508, 16.737], [8.405, 7.147, 20.146], [1.641, 7.334, 22.296], [7.608, 10.492, 16.022], [3.765, 5.715, 18.982], [8.641, 5.968, 23.772], [10.392, 4.669, 23.4], [5.144, 2.085, 22.299], [5.144, 5.965, 23.768], [10.278, 2.893, 19.055], [8.562, 2.011, 17.716], [2.865, 4.178, 19.932], [10.309, 6.605, 19.443], [6.89, 9.917, 23.398], [6.894, 4.672, 23.399], [9.189, 4.715, 19.433], [6.692, 8.317, 18.906], [6.89, 8.445, 22.006], [5.092, 1.707, 20.228], [1.64, 2.083, 22.3], [6.255, 6.168, 15.128], [1.64, 8.774, 23.821], [8.639, 0.716, 23.775], [3.48, 9.056, 16.377], [0.724, 9.966, 19.957], [10.389, 9.919, 23.399], [3.392, 3.194, 22.014], [10.392, 3.195, 22.012], [8.638, 8.774, 23.818], [5.145, 3.525, 23.825], [2.87, 1.108, 12.045], [1.592, 7.516, 20.195], [0.532, 6.399, 14.679], [2.597, 7.567, 17.408], [5.138, 0.716, 23.77], [10.392, 8.444, 22.009], [3.391, 8.446, 22.008], [1.608, 2.431, 20.152], [8.641, 7.333, 22.293], [3.45, 7.79, 19.266], [10.53, 0.758, 18.728], [5.14, 7.333, 22.294], [3.392, 4.669, 23.401], [10.247, 0.715, 15.885], [1.642, 5.964, 23.769], [7.57, 10.154, 19.082], [7.363, 5.223, 19.866], [10.119, 8.802, 16.299], [6.145, 3.443, 16.25], [8.966, 10.167, 17.46], [9.773, 0.999, 12.52], [8.642, 3.526, 23.825], [8.715, 2.22, 20.259], [10.389, 5.916, 21.813], [3.338, 4.984, 16.041], [8.642, 2.082, 22.3], [2.641, 9.922, 19.258], [1.641, 3.523, 23.828], [3.384, 0.667, 21.814], [3.537, 3.131, 18.396], [3.391, 5.918, 21.814], [10.387, 0.667, 21.815], [3.86, 1.138, 18.653], [5.141, 8.773, 23.822], [6.888, 0.667, 21.814], [6.975, 1.66, 19.357], [5.237, 7.549, 20.24], [1.638, 0.714, 23.773], [6.893, 5.917, 21.811], [6.894, 3.196, 22.011], [3.39, 9.92, 23.399], [8.758, 8.188, 10.439], [5.296, 10.404, 11.847], [5.703, 1.207, 17.867], [3.495, 9.131, 11.82], [6.644, 6.23, 18.333], [8.743, 6.872, 15.81], [1.966, 9.602, 15.156], [0.316, 7.595, 12.219], [1.517, 5.377, 16.64], [7.878, 2.096, 14.56], [6.735, 4.062, 14.002], [6.386, 3.713, 19.116], [0.322, 3.439, 17.168], [5.163, 4.786, 17.339], [1.236, 10.24, 12.118], [1.191, 4.904, 19.255], [8.185, 10.409, 13.792], [7.903, 8.224, 17.332], [4.87, 8.82, 18.093], [10.136, 8.714, 19.012], [5.787, 1.229, 15.579], [8.636, 4.687, 15.533], [5.252, 2.755, 13.96]]}, "run_times": ["melt and quench of 2 cells with the learned potential PET-MAD, 64 runs (167 atoms): 2,022 to 11,481 s each on 4 vCPUs (AMD EPYC, Intel Xeon).", "r²SCAN relaxation, 128 runs (167 atoms): 419 to 11,751 s each on 16 vCPUs (AMD EPYC, Intel Xeon).", "HSE06 single point, 4 runs (167 atoms): 603 to 1,278 s each on 16 vCPUs (AMD EPYC, Intel Xeon)."]}